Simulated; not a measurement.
{"guest": "Hf", "face": "Al₃Ta(110)", "about": "Hf in place of Ta, from the face inwards. That bears on whether it gathers at the face of a growing film of Al3Ta, or is buried in it. The face was cut from the crystal with a = 3.85, c = 8.55 Å, with Al outermost.", "method": "Plane-wave PAW DFT in VASP 6.6.1, with its usual datasets at 450 eV. rev-vdW-DF2 made the structures, from the proposals of the learned potential PET-MAD. RPBE, BEEF-vdW and r²SCAN+rVV10 are single points on those, with all lengths scaled to each one's own lattice. The face is an ideal one, in a small cell with no other defect, and energies are electronic unless they say otherwise. The slab is Al42Ta12, 10.8 Å thick with its lowest 18 atoms held, in a cell of 0.70 nm² by 24.4 Å. Its k-mesh is 3×3 for structures and 4×4 shifted for energies, which are extrapolated from a Gaussian smearing of 0.2 eV, and have a dipole correction. The slab's runs have no spin, and each state was tested for a magnet from one start in rev-vdW-DF2. Against rev-vdW-DF2's, lengths are +0.9% in RPBE, +0.2% in BEEF-vdW, -0.5% in r²SCAN+rVV10. The guest is counted from solid Hf, and the atom that it replaces from solid Ta, which needn't be in equilibrium with this compound.", "search": "One Ta atom was replaced in each of 2 of its planes. At each site, PET-MAD relaxed 32 starts up to 1.5 Å off the site, and DFT the lowest one or two that stayed within 2.4 Å of it and left the other atoms on theirs. Any structure in which whole planes of the film had slid was set aside, even if lower, since these values are for the unfaulted film. The guest may be lower between the atoms, on top of the face, or where a neighbour has filled the site, none of which is sought here, and nor is any barrier.", "known_errors": ["Our check against measurements, mostly quoted ones, had only lone atoms in pure metals, with no halogen and only two on a lattice site. It added the interstitials' zero-point energies. For the deepest H's energy against the enthalpy of solution in the bulk, in 14 cases (H), rev-vdW-DF2 was off by a mean 0.11 eV (24% of their mean size), and by 21% in the changes between them, which met our mark. The first figure is 42% in RPBE, 52% in BEEF-vdW and 23% in r²SCAN+rVV10. For the face's state against the deepest, beside the enthalpy of segregation, in 15 cases (C, S, Si and H), rev-vdW-DF2 was off by a mean 0.29 eV (23% of their mean size), and by 56% in the changes between them, which missed our mark. The first figure is 25% in RPBE, 25% in BEEF-vdW and 30% in r²SCAN+rVV10. Those on a lattice site were off by 0.70 eV (50%) and 0.75 eV (79%), against measurements that we had marked beforehand as weak.", "In random samples, the differences between a case's states and tops moved by a mean 0.01 eV (1% of their mean size) and at most 0.10 eV, in 174 cases, with two more k-points each way in rev-vdW-DF2. Lone atoms' formation energies then moved by a mean 0.01 eV (1% of their mean size) and at most 0.14 eV, in 171 cases. The Bader charges' grid wasn't tested.", "Our DFT code, a second code with its own datasets, differed on the energies between states and tops by a mean 0.02 eV (1% of their mean size) and at most 0.14 eV, in 122 cases, and in r²SCAN+rVV10 by a mean 0.02 eV (1% of their mean size) and at most 0.15 eV, in 122 cases. It didn't repeat the formation energies.", "On lattice sites, a larger slab moved those differences in rev-vdW-DF2 by a mean 0.11 eV (13% of their mean size) and at most 0.53 eV, in 18 cases, and the formation energies by a mean 0.09 eV (5% of their mean size) and at most 0.59 eV, in 20 cases.", "Between the atoms, a larger slab moved those differences in rev-vdW-DF2 by a mean 0.08 eV (4% of their mean size) and at most 0.37 eV, in 9 cases, and the formation energies by a mean 0.05 eV (4% of their mean size) and at most 0.20 eV, in 9 cases.", "With three times the starts, on the same potential, 1 of 119 states and 1 of 15 tops were new or over 0.05 eV lower."], "sites": [{"site_under_the_outermost_atoms_Å": 1.3, "the_guest_lies": "in the site", "formation_energy_eV": {"rev-vdW-DF2": -0.34, "RPBE": -0.28, "BEEF-vdW": -0.27, "r²SCAN+rVV10": -0.25, "range": "0.09 eV, 32% of their mean size", "signs": "agree"}, "energy_over_that_at_4.0_Å_eV": {"rev-vdW-DF2": -0.15, "RPBE": -0.14, "BEEF-vdW": -0.14, "r²SCAN+rVV10": -0.17, "range": "0.03 eV, 20% of their mean size", "signs": "agree"}, "in_rev-vdW-DF2": {"move_off_the_site_Å": 0.11, "height_over_the_clean_face's_outermost_atoms_Å": -1.15, "nearest_neighbours_Å": {"Al": [2.74, 2.74, 2.81, 2.85, 2.85, 2.85, 2.85, 2.94, 2.94, 2.94, 2.94]}, "bader_charge_e": 0.62, "largest_move_of_a_film_atom_Å": 0.07, "it_and_its_neighbours_Å": "Hf 0.00 0.00 -1.15; Al 0.00 2.74 -1.03; Al 0.00 -2.74 -1.03; Al 0.00 0.00 -3.96; Al -2.18 1.38 0.04; Al -2.18 -1.38 0.04; Al 2.18 -1.38 0.04; Al 2.18 1.38 0.04; Al -2.14 1.37 -2.63; Al 2.14 -1.37 -2.63; Al 2.14 1.37 -2.63; Al -2.14 -1.37 -2.63"}}, {"site_under_the_outermost_atoms_Å": 4.0, "the_guest_lies": "in the site", "formation_energy_eV": {"rev-vdW-DF2": -0.19, "RPBE": -0.14, "BEEF-vdW": -0.13, "r²SCAN+rVV10": -0.07, "range": "0.12 eV, 91% of their mean size", "signs": "agree"}, "in_rev-vdW-DF2": {"move_off_the_site_Å": 0.02, "height_over_the_clean_face's_outermost_atoms_Å": -3.95, "nearest_neighbours_Å": {"Al": [2.74, 2.74, 2.76, 2.88, 2.88, 2.88, 2.88, 2.9, 2.9, 2.9, 2.9, 2.97]}, "bader_charge_e": 0.47, "largest_move_of_a_film_atom_Å": 0.07, "it_and_its_neighbours_Å": "Hf 0.00 0.00 -3.95; Al 0.00 -2.74 -3.95; Al 0.00 2.74 -3.95; Al 0.00 0.00 -6.71; Al 2.16 -1.37 -2.62; Al 2.16 1.37 -2.62; Al -2.16 1.37 -2.62; Al -2.16 -1.37 -2.62; Al -2.15 -1.37 -5.34; Al -2.15 1.37 -5.34; Al 2.15 1.37 -5.34; Al 2.15 -1.37 -5.34; Al 0.00 0.00 -0.98"}}], "run_times": ["rev-vdW-DF2 single points on a crystal at several volumes in VASP, 3 runs (1 to 4 atoms): 280 to 444 s each on 16 vCPUs (AMD EPYC, Intel Xeon).", "RPBE single points on a crystal at several volumes in VASP, 3 runs (1 to 4 atoms): 25 to 73 s each on 16 vCPUs (AMD EPYC).", "BEEF-vdW single points on a crystal at several volumes in VASP, 3 runs (1 to 4 atoms): 386 to 571 s each on 16 vCPUs (AMD EPYC).", "r²SCAN+rVV10 single points on a crystal at several volumes in VASP, 3 runs (1 to 4 atoms): 97 to 334 s each on 16 vCPUs (AMD EPYC, Intel Xeon).", "a search with the learned potential PET-MAD, 3 runs (54 atoms): 35 to 50 s each on 16 vCPUs (AMD EPYC).", "rev-vdW-DF2 relaxation of a slab in VASP, with the learned potential PET-MAD choosing the steps, 4 runs (54 atoms): 262 to 472 s each on 16 vCPUs (AMD EPYC, Intel Xeon).", "rev-vdW-DF2 single point on a slab in VASP, with Bader's charges by critic2, 3 runs (54 atoms): 281 to 374 s each on 16 vCPUs (AMD EPYC).", "RPBE, BEEF-vdW and r²SCAN+rVV10 single points on a slab in VASP, 3 runs (54 atoms): 1,260 to 1,449 s each on 16 vCPUs (AMD EPYC, Intel Xeon).", "rev-vdW-DF2 test for spin in VASP, 3 runs (54 atoms): 876 to 4,684 s each on 16 vCPUs (AMD EPYC, Intel Xeon)."]}